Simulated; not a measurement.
{"formula": "La4Bi2O9", "space_group": "P1", "property": "second-order optical susceptibility", "method": {"name": "r²SCAN perturbation theory to third order, for the electrons at low frequency with the ions held", "program": "The DFT code, with our own scripts for the figures over directions", "known_error": "In our tests on 17 crystals with gaps over 1.5 eV in r²SCAN, a main entry was typically 15% from the one measured with infrared light and at worst 3 times it, in NaNO₂, and small entries were far rougher."}, "notes": ["The response has local fields but no excitons, and keeps r²SCAN's own gap, which is about 3.0 eV on its k-mesh, though a mesh can miss the band edges.", "d is half of χ⁽²⁾, in Voigt's notation with x along a and y in the plane of a and b. Symmetry, and Kleinman's at low frequency, gives the entries that aren't listed, and all change sign in the inverted crystal.", "A powder's d is Kurtz and Perry's root mean square over orientations, which ignores phase matching. The largest d is a size, without its sign.", "Where a cation has a lone pair, as Pb, Bi and Sn can, r²SCAN can greatly overstate the polar distortion, as it did in PbTiO₃ and Sn₂P₂S₆.", "The tests that give the known error had no compound of Bi.", "The values leave out spin–orbit coupling.", "The remaining notes are on the crystal's structure and ground state.", "With spin–orbit coupling a gap in r²SCAN is usually too narrow, so it needn't be nearer the real one than the gap without."], "caution": "The crystal's structure or ground state is in some doubt; see the notes after the results.", "structure": {"cell": {"a": 5.815, "b": 5.842, "c": 9.325, "alpha": 108.78, "beta": 93.94, "gamma": 92.45}, "sites": [["La", "1a", 0, 0, 0], ["La", "1a", 0.0092, 0.3597, 0.723], ["La", "1a", 0.0465, 0.6783, 0.3611], ["La", "1a", 0.5638, 0.4941, 0.0176], ["Bi", "1a", 0.4609, 0.8434, 0.7441], ["Bi", "1a", 0.6219, 0.0811, 0.3179], ["O", "1a", 0.1668, 0.598, 0.5796], ["O", "1a", 0.2702, 0.1703, 0.8591], ["O", "1a", 0.2928, 0.7077, 0.9003], ["O", "1a", 0.3832, 0.7468, 0.2599], ["O", "1a", 0.7608, 0.6578, 0.844], ["O", "1a", 0.7666, 0.1747, 0.8648], ["O", "1a", 0.8241, 0.8332, 0.1748], ["O", "1a", 0.837, 0.3302, 0.2028], ["O", "1a", 0.8519, 0.0498, 0.4926]], "relaxed_in": "r²SCAN", "starting_structure": "a calculated one from the Materials Project"}, "values": {"powder_d_pm_per_V": 4.74, "largest_d_with_pump_and_harmonic_polarised_alike_pm_per_V": 8.65, "light_polarised_for_that_d": "at θ = 67° from z and φ = −138° from x", "d_pm_per_V": {"d14": -4.49, "d11": 3.66, "d22": 3.37, "d23": -2.03, "d16": 1.6, "d33": 1.07, "d32": -1.03, "d12": 0.92, "d31": -0.62, "d13": -0.03}, "refractive_indices_for_light_polarised": {"at θ = 37° from z and φ = 159° from x": 1.96, "at θ = 57° from z and φ = −51° from x": 2.019, "at θ = 75° from z and φ = 48° from x": 2.077}, "miller_ratio_pm_per_V": 0.163}, "ground_state": {"method": "r²SCAN", "program": "dft", "energy_above_hull_meV_per_atom": 96, "magnetic_order": "none"}, "notes_on_the_results": {"notes": ["Miller's ratio is the powder's d over the cube of the mean linear susceptibility. The run bounds its own numerical error at 0.01 pm/V in an entry of d.", "The remaining notes are on the crystal's structure and ground state.", "The crystal's relaxation moved far from the starting structure.", "Without spin–orbit coupling, a wide gap in r²SCAN of an oxide of Bi is typically within about 10% of the measured edge of absorption."]}, "run_times": {"this_property": ["r²SCAN DFPT Raman tensors and χ⁽²⁾ with their ground state (15 atoms, 18 k-points, further k-points of its own for the field's response): 94 s on 16 vCPUs (AMD EPYC)."]}}